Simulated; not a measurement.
{"formula": "BaAgGaF6", "space_group": "P312", "property": "electronic permittivity and Born charges", "method": {"name": "HSE06 perturbation theory, with the ions held, on the structure from r²SCAN", "program": "dft", "known_error": "In our tests of HSE06 on 19 crystals without moments, the electronic permittivity was typically 2% from the measured one, and at worst 35% too low."}, "notes": ["The indices and the reflectance, at normal incidence, hold well below the gap and above the vibrations, and the polarisability is by Clausius and Mossotti's relation. A single permittivity is a mean over directions, and the single index and the reflectance follow from the mean electronic permittivity. The principal indices are listed lowest first, and the birefringence is their spread.", "Tensors have x along a and y in the plane of a and b, and a Born tensor is that of the atom at its site's listed position, with a row for each direction of the field.", "The remaining notes are on the crystal's structure and ground state.", "r²SCAN puts Cu's and Ag's filled d levels too high, so such a compound's gap is typically 1 to 2 eV too narrow, and can close."], "caution": "Some of these results are doubtful; see the notes after them.", "values": {"electronic_permittivity": 2.15, "refractive_index": 1.47, "principal_refractive_indices": [1.447, 1.475, 1.475], "birefringence": 0.028, "reflectance_below_the_gap": 0.036, "electronic_polarisability_Å3_per_formula_unit": 10.1, "electronic_permittivity_tensor": [[2.18, 0, 0], [0, 2.18, 0], [0, 0, 2.09]], "born_charges_e": [{"site": "Ag", "mean": 1.27, "tensor": [[1.46, 0, 0], [0, 1.46, 0], [0, 0, 0.89]]}, {"site": "Ba", "mean": 2.64, "tensor": [[2.57, 0, 0], [0, 2.57, 0], [0, 0, 2.77]]}, {"site": "Ga", "mean": 3.04, "tensor": [[3.18, 0, 0], [0, 3.18, 0], [0, 0, 2.76]]}, {"site": "F", "mean": -1.16, "tensor": [[-1.12, -0.11, 0.07], [-0.1, -1.28, -0.42], [0.1, -0.42, -1.07]]}]}, "structure": {"cell": {"a": 5.794, "c": 5.236}, "sites": [["Ag", "1a", 0, 0, 0], ["Ba", "1d", "1/3", "2/3", 0.5], ["Ga", "1e", "2/3", "1/3", 0], ["F", "6l", 0.4003, 0.0627, 0.7918]], "relaxed_in": "r²SCAN", "starting_structure": "a calculated one from the Alexandria database"}, "ground_state": {"method": "r²SCAN", "program": "dft", "energy_above_hull_meV_per_atom": 51, "magnetic_order": "none"}, "notes_on_the_results": {"notes": ["The structure's stability wasn't tested in HSE06. In r²SCAN a vibration at Γ is imaginary, at 45i cm⁻¹."]}, "run_times": {"this_property": ["HSE06 single point (9 atoms, 3×3×3 k-mesh): 8 s on 16 vCPUs (AMD EPYC).", "HSE06 DFPT permittivity and Born charges with their ground state (9 atoms, 3×3×3 k-mesh, further k-points of its own for the field's response): 35 s on 16 vCPUs (AMD EPYC).", "Together these used 11 vCPU-minutes."]}}